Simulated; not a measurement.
{"formula": "InSbS", "space_group": "C2/m", "property": "band gap under pressure", "method": {"name": "r²SCAN+rVV10, from cells of slightly less and more volume with the shape and atoms relaxed, at 0 K", "program": "dft", "known_error": "In our tests of r²SCAN on nine mostly stiff crystals without moments, the gap's dE/d ln V was on average 1.0 eV from the measured one and its dE/dP 7 meV per GPa, though a soft crystal's error per GPa can be many times that."}, "notes": ["Its molecules, chains or layers are only weakly bound to one another, so the modulus, and any slope per GPa, is rough.", "The slopes leave out spin–orbit coupling, which can change them.", "The remaining notes are on the crystal's structure and ground state.", "Without spin–orbit coupling, a narrow gap in r²SCAN+rVV10 of a compound of Sb, Te, Hg or Tl can be too wide as well as too narrow."], "caution": "The crystal's structure or ground state is in some doubt; see the notes after the results.", "values": {"gap_slope_with_pressure_meV_per_GPa": -93.4, "gap_slope_with_log_volume_eV": 1.68, "least_direct_gap_slope_with_log_volume_eV": 3.49, "hydrostatic_bulk_modulus_GPa": 18.0}, "structure": {"cell": {"a": 12.235, "b": 3.984, "c": 7.87, "beta": 112.81}, "sites": [["In", "4i", 0.176, 0, 0.1063], ["Sb", "4i", 0.1584, 0, 0.448], ["S", "4i", 0.3891, 0, 0.1122]], "relaxed_in": "r²SCAN+rVV10", "starting_structure": "a calculated one from the Alexandria database"}, "ground_state": {"method": "r²SCAN+rVV10", "program": "dft", "energy_above_hull_meV_per_atom": 57, "band_gap_eV": 1.13, "band_gap_with_spin_orbit_eV": 1.07, "magnetic_order": "none"}, "notes_on_the_results": {"notes": ["With 2% less and more volume (steps of 0.02 in ln V), and the shape and atoms relaxed, the pressure changes by +0.38 and −0.34 GPa, which is a bulk modulus of 18.0 GPa. Each 1% of volume changes a by 0.39%, b by 0.11% and c by 0.41%, and the angles too.", "The r²SCAN+rVV10 gap changes by −36 meV when squeezed and by +32 meV when stretched, so dE/d ln V is 1.68 eV and dE/dP is −93.4 meV per GPa.", "The least direct gap changes by −70 meV when squeezed and by +69 meV when stretched, so its dE/d ln V is 3.49 eV and its dE/dP is −194.2 meV per GPa.", "The remaining notes are on the crystal's structure and ground state.", "The crystal lies 57 meV per atom above another structure of this formula, one from our own calculations in space group Pnma."]}, "run_times": {"this_property": ["r²SCAN+rVV10 relaxation in a fixed cell, 9 runs (6 atoms, 240 k-points): from 6 s (1 step) to 13 s (5 steps) on 16 vCPUs (AMD EPYC), summing to 88 s.", "r²SCAN+rVV10 single point with band energies, 3 runs (6 atoms, 60 k-points, bands at 65 k-points): 11 to 13 s each on 4 vCPUs (AMD EPYC), summing to 35 s.", "Together these used 26 vCPU-minutes."]}}